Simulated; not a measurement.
{"formula": "TlHoSe2", "space_group": "R-3m", "property": "lattice thermal conductivity", "of": {"temperature_K": 300}, "method": {"name": "the phonons' Boltzmann equation with three-phonon, four-phonon and isotope scattering, and wave-like tunnelling between branches, on forces from r²SCAN+rVV10", "program": "Our DFT code, phono3py 4.13 and FourPhonon 1.3, with our own scripts for the force constants", "known_error": "In our test of r²SCAN near 300 K on 44 crystals that are bonded in three dimensions, it lay typically 13% above single crystals' measured values and 50% above polycrystals', and one in ten was off by a factor of 2."}, "notes": ["The crystal is taken as perfectly ordered, and any mixing of its elements on one kind of site, as in a solid solution, would usually lower the conductivity, and greatly if their masses differ widely.", "The conductivity is a mean over directions, for the perfect lattice as it is at 0 K, whether or not that survives to this temperature.", "The force constants were fitted to the forces in 108 randomly displaced supercells, with Born charges found by perturbation theory in our DFT code with r²SCAN.", "The strongest bonds set the cubic forces' share, which says little of a loosely held atom.", "The carriers' medians are weighted by the heat that each mode carries, and that of the free path needn't be the product of the other two. These medians follow whichever modes still carry the heat, so more scattering can raise them.", "Branches are counted from the lowest at each wavevector.", "The phonons' mesh has 3,969 wavevectors, and a listed mode's share of the heat is that of all its equivalent wavevectors together. The modes nearest Γ also stand for the longer waves that the mesh misses, so their shares, and those of the lowest frequencies, depend on the mesh. The four-phonon rates are sampled at random, so the lifetime and share of a mode that is scattered mostly that way can be far off.", "Tunnelling between branches is in the conductivity, and is left out of the shares of the heat and of the medians.", "The 4f levels of Ho, which scatter phonons and hold heat in a real crystal, are left out.", "Wavevectors q are in the reciprocal axes of the conventional cell.", "The vibrations are calculated without spin–orbit coupling, which can shift them with such heavy atoms.", "Our tests of these vibrations against measurement had no crystal with a partly filled 4f shell in the core.", "The remaining notes are on the crystal's structure and ground state.", "Ho is calculated as trivalent, with its 4f electrons held in the core, so their moment and levels are left out. Its PAW file is pslibrary's, regenerated with an added f projector that was set by agreement with VASP.", "The gap in r²SCAN+rVV10 is typically 20 to 30% too narrow, by our tests.", "With spin–orbit coupling a gap in r²SCAN+rVV10 is usually too narrow, so it needn't be nearer the real one than the gap without.", "The ground state's values with spin–orbit coupling are our DFT code's without it, plus the changes that VASP finds in r²SCAN, since our DFT code can't add it with our PAW files that hold 4f electrons in the core."], "caution": "Some of these results are doubtful; see the notes after them.", "structure": {"cell": {"a": 4.108, "c": 23.094}, "sites": [["Tl", "3a", 0, 0, 0], ["Ho", "3b", 0, 0, 0.5], ["Se", "6c", 0, 0, 0.2349]], "relaxed_in": "r²SCAN+rVV10", "starting_structure": "a calculated one from the Materials Project"}, "values": {"conductivity_W_per_m_K": 1.6, "conductivity_by_axis_W_per_m_K": {"a": 1.8, "b": 1.8, "c": 1.3}, "isotopically_pure_conductivity_W_per_m_K": 1.6, "conductivity_in_100_nm_grains_W_per_m_K": 1.2, "conductivity_by_axis_within_one_100_nm_grain_W_per_m_K": {"a": 1.4, "b": 1.4, "c": 0.85}, "frequency_below_which_heat_is_carried_in_100_nm_grains_cm-1": {"50%": 55, "90%": 148}, "percent_of_heat_by_the_lowest_three_branches_in_100_nm_grains": 43, "lattice_thermal_diffusivity_mm2_per_s": 1.1, "isochoric_heat_capacity_MJ_per_m3_K": 1.44, "heat_carriers": {"median_free_path_nm": 9.8, "median_speed_km_per_s": 1.5, "median_lifetime_ps": 7.2, "percent_of_heat_capacity_that_carries_half_the_heat": 2.4}, "frequency_below_which_heat_is_carried_cm-1": {"50%": 38, "90%": 144}, "percent_of_heat_by_frequency_cm-1": {"0 to 20": 29, "20 to 40": 22, "40 to 60": 14, "60 to 80": 10, "80 to 100": 9, "100 to 120": 1, "120 to 140": 4, "140 to 160": 8, "over 160": 3}, "percent_of_heat_by_branch": {"1": 21, "2": 16, "3": 18, "4": 8, "5": 13, "6": 9, "7 to 12": 15}, "modes_that_carry_the_most_heat": [{"branch": 3, "at": "q = (1/21, 0, 0)", "equivalent_wavevectors": 6, "frequency_cm-1": 15, "speed_km_per_s": 3.3, "lifetime_ps": 61, "percent_of_heat": 4.2}, {"branch": 1, "at": "q = (0, 1/21, 1/3)", "equivalent_wavevectors": 6, "frequency_cm-1": 12, "speed_km_per_s": 1.8, "lifetime_ps": 160, "percent_of_heat": 3.2}, {"branch": 3, "at": "q = (0, 0, 1/3)", "equivalent_wavevectors": 2, "frequency_cm-1": 16, "speed_km_per_s": 3.2, "lifetime_ps": 110, "percent_of_heat": 3.0}, {"branch": 2, "at": "q = (1/21, 0, 1/3)", "equivalent_wavevectors": 6, "frequency_cm-1": 12, "speed_km_per_s": 1.9, "lifetime_ps": 110, "percent_of_heat": 2.5}, {"branch": 2, "at": "q = (1/21, 1/21, 1/3)", "equivalent_wavevectors": 12, "frequency_cm-1": 17, "speed_km_per_s": 2.1, "lifetime_ps": 45, "percent_of_heat": 1.8}, {"branch": 3, "at": "q = (0, 1/21, 1/3)", "equivalent_wavevectors": 6, "frequency_cm-1": 20, "speed_km_per_s": 3.0, "lifetime_ps": 33, "percent_of_heat": 1.7}, {"branch": 1, "at": "q = (1/21, 1/21, 1/3)", "equivalent_wavevectors": 12, "frequency_cm-1": 16, "speed_km_per_s": 1.9, "lifetime_ps": 49, "percent_of_heat": 1.6}, {"branch": 2, "at": "q = (1/21, 0, 0)", "equivalent_wavevectors": 6, "frequency_cm-1": 9, "speed_km_per_s": 2.1, "lifetime_ps": 57, "percent_of_heat": 1.6}], "heat_capacity_weighted_anharmonic_linewidth_percent_of_frequency": 2.5, "cubic_forces_at_classical_thermal_displacements_percent_of_harmonic": 21, "four_phonon_percent_of_heat_carrying_phonons_scattering": 21, "tunnelling_percent_of_conductivity": 4}, "ground_state": {"method": "r²SCAN+rVV10", "program": "our DFT code", "energy_above_hull_meV_per_atom": 0, "magnetic_order_without_4f_moments": "none"}, "notes_on_the_results": {"notes": ["The conductivity would be 33% higher without four-phonon scattering, and 1% lower in the relaxation-time approximation.", "Our own correction for the longest sound waves, which phono3py's mesh samples poorly, gives 8% of the conductivity.", "The grains' walls are taken to scatter every phonon. The conductivity in grains includes 0.07 W/(m K) of tunnelling, which was calculated again with the walls' scattering added to the modes' widths. The values by axis within one grain include tunnelling.", "Tunnelling isn't calculated again for the mean values without four-phonon scattering and with one isotope of each element, but is held at 0.07 W/(m K).", "By the fitted force constants, the lowest optical mode at Γ is 43 cm⁻¹, moving the atoms mostly perpendicular to c, with 61% of its kinetic energy on Tl, 25% on Ho and 14% on Se; and the lowest mode of the waves that double the cell, at q = (0, 0, 3/2), is 33 cm⁻¹, moving the atoms mostly perpendicular to c, with 99% of its kinetic energy on Tl. Under 40 cm⁻¹ the fit can be off by tens of cm⁻¹, and can hide a weak instability. A mode can be low because its atoms are heavy, so these shares needn't show which atom is held most loosely.", "A separate calculation of its harmonic spectrum, by frozen waves, found no imaginary mode at its own wavevectors.", "The remaining notes are on the crystal's structure and ground state.", "The ground state's band edges weren't searched for again with spin–orbit coupling, so its gap with that may be too wide."]}, "run_times": {"this_property": ["Drawing of randomly displaced supercells: 1 s on 4 vCPUs (Intel Xeon).", "Our DFT code, r²SCAN+rVV10 single point, 46 runs: from 10 s (32 atoms, 2×2×2 k-mesh) to 26 s (32 atoms, 24 k-points) on 16 vCPUs (AMD EPYC), summing to 11 min.", "Our DFT code, r²SCAN+rVV10 single point, 66 runs: from 7 s (16 atoms, 2×2×2 k-mesh) to 32 s (28 atoms, 8 k-points) on 4 vCPUs (AMD EPYC), summing to 21 min.", "Our DFT code, r²SCAN DFPT permittivity and Born charges with their ground state (4 atoms, 196 k-points, 256-point k-mesh for the field's response in a reduced basis, 2,376-point k-mesh for the sum of the electric susceptibility): 2.7 min on 4 vCPUs (AMD EPYC).", "phono3py and FourPhonon, phonon Boltzmann transport with three-phonon scattering and randomly sampled four-phonon processes, after a fit of force constants to given forces (4 atoms, 3,969 three-phonon q-points): 3.0 min on 16 vCPUs (AMD EPYC).", "Together these used 5.3 vCPU-hours."]}}